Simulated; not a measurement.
{"formula": "Sc3Pd2Ag", "space_group": "P4/mmm", "property": "optical response and colour of a metal", "method": {"name": "r²SCAN", "program": "dft", "known_error": "In our tests on 21 metals, its reflectance near 633 nm missed the measured one by 4 percentage points in the median, but by 19 to 28 in copper, TiN and AuAl₂, and in an earlier test by 38 in VN."}, "notes": ["The spectrum is that of independent particles, without local fields or spin–orbit coupling. The free electrons' damping isn't calculated, but taken as 0.1 eV. The transitions between bands are smeared by 0.1 eV, and their lifetimes, which would smooth peaks and dips, are left out.", "A reflectance is a flat surface's at normal incidence, and the colour is that of its mirror reflection in daylight. They and ε are means over polarisations. The film is free-standing and has that mean ε, and the sunlight is AM1.5G. The sphere is far smaller than the wavelength, and a value for a range is a mean over photon energy. The dip is the lowest clear local minimum from 390 to 750 nm, and its place is only rough.", "The lowest plasmon is taken as the first energy at which ε₁ rises through zero with an ε₂ under 2, or under 5 if that zero is sharp. The strongest peak of energy loss can lie far higher. Over 8 eV ε₁ often grazes zero, so the plasmon can be many eV wide, and another zero could have counted. Its energy hasn't been tested against measurement."], "values": {"unscreened_plasma_energy_of_free_electrons_eV": 5.8, "least_unscreened_plasma_energy_over_polarisations_eV": 4.93, "polarisation_of_plasmon_and_onset": "across c", "lowest_plasmon_eV": 11.6, "interband_onset_eV": null, "reflectance_percent": {"450 nm": 23, "550 nm": 39, "633 nm": 56, "650 nm": 59}, "permittivity_at_633_nm": {"ε1": -4.7, "ε2": 5.9}, "dip_in_reflectance": {"wavelength_nm": 460, "reflectance_percent": 22}, "interband_ε2": {"0.5 eV": 35, "0.75 eV": 21, "1 eV": 18, "1.25 eV": 9.0, "1.5 eV": 6.0, "2 eV": 5.3, "3 eV": 6.0, "5 eV": 11}, "plasmonic_quality_−ε1/ε2_at_633_nm": 0.79, "colour_CIELAB": {"L*": 70, "a*": 9, "b*": 24, "C*": 25}, "sunlight_absorbed_by_an_opaque_piece_percent": 38, "daylight_through_a_10_nm_film_percent": 58, "width_of_hyperbolic_range_eV": 0.0, "absorption_of_a_small_sphere_in_water_um2_per_um3": {"400 to 700 nm": 31, "700 to 1350 nm": 7.1}, "mean_interband_ε2_from_800_to_2500_nm": 16}, "structure": {"cell": {"a": 3.312, "c": 10.136}, "sites": [["Sc", "1a", 0, 0, 0], ["Sc", "2g", 0, 0, 0.3219], ["Pd", "2h", 0.5, 0.5, 0.1616], ["Ag", "1d", 0.5, 0.5, 0.5]], "relaxed_in": "r²SCAN", "starting_structure": "a guess, made by putting other elements into another crystal's structure, and relaxing or resizing it with learned potentials"}, "ground_state": {"method": "r²SCAN", "program": "dft", "energy_above_hull_meV_per_atom": 0, "magnetic_order": "none"}, "notes_on_the_results": {"notes": ["The free electrons' plasma energy is 5.80 eV (6.2 across c and 4.9 along c). The plasmon is given for light polarised across c, where the crystal conducts best. That polarisation's ε₁ first rises through zero at 2.42 eV, but with an ε₂ of 5.0 that is too damped to count as a plasmon. The lowest zero that is sharp, or has little loss, is the plasmon at 11.60 eV.", "Up to 8 eV, the mean ε₂ of the transitions between bands has a local peak of 14 at 4.7 eV. For light polarised across c, the ε₂ of the transitions between bands is already over 1 at 0.3 eV, the lowest energy that is looked at, so no onset is given. A clear window, in which it stays under 1 just above the plasmon, is looked for only where the plasmon lies under 5 eV.", "Between 0.5 and 5 eV, a small sphere of it in water absorbs with its most prominent peak at 2.13 eV, where its cross-section for each volume is 42 μm² per μm³ and ε is −2.4 + 5.0i for the polarisation that absorbs most. The sphere's plasmon needs ε₁ near −3.5 and a small ε₂.", "From 2.43 eV to 2.51 eV, ε₁ is negative for one polarisation and positive for another. But to count as hyperbolic it has to be larger in size than ε₂ in both, and no such range is 0.05 eV wide. Within that stretch it comes nearest at 2.48 eV, where ε is 0.27 + 4.9i across c and −0.26 + 4.7i along c."]}, "run_times": {"this_property": ["r²SCAN single point with independent-particle optics (6 atoms, 486 k-points, 58 empty bands): 9.0 min on 4 vCPUs (AMD EPYC)."]}}